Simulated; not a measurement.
{"formula": "Y4NiAg", "space_group": "F-43m", "property": "Bader charges", "method": {"name": "r²SCAN, with Bader's analysis of the density", "program": "our DFT code", "known_error": "In our tests on over 100 crystals, our DFT code's and VASP's mean charges of an element differed by 0.01 e in the median, and by about 0.3 e at most, in perchlorates, where our DFT code's match a calculation with all the electrons."}, "notes": ["Sites are numbered by element in the order of the structure's list, and are given only where an element's atoms differ by 0.05 e or more.", "A Bader charge is not an oxidation state: in a salt it's usually smaller, and in an alloy it also counts how the atoms share the space.", "Our own script averages the atoms' charges, and gives any maximum of the density on a bond between two like atoms of a non-metal or metalloid to those atoms.", "Electrons between the atoms, as in an electride, count as an atom's unless the density has a maximum there."], "values": {"mean_charges_e": {"Y": 1.13, "Ni": -2.48, "Ag": -1.64}, "charges_of_unlike_sites_e": {"Y1": 1.31, "Y2": 0.99, "Y3": 1.17}, "mean_basin_volumes_Å3": {"Y": 20.7, "Ni": 30.6, "Ag": 32.6}, "electrons_outside_the_atoms_per_formula_unit": 0.42}, "structure": {"cell": {"a": 13.388}, "sites": [["Y", "16e", 0.1008, 0.1008, 0.1008], ["Y", "24f", 0.3138, 0, 0], ["Y", "24g", 0.5609, 0.25, 0.25], ["Ni", "16e", 0.893, 0.893, 0.893], ["Ag", "16e", 0.3309, 0.3309, 0.3309]], "relaxed_in": "r²SCAN", "starting_structure": "a calculated one from the Alexandria database"}, "ground_state": {"method": "r²SCAN", "program": "our DFT code", "energy_above_hull_meV_per_atom": 0, "magnetic_order": "none"}, "notes_on_the_results": {"notes": ["The density has maxima away from the nuclei, whose 0.42 electrons per formula unit belong to no atom.", "The basins leave out 3% of the cell, where the density is under 0.001 electrons per bohr³ or belongs to no atom."]}, "run_times": {"this_property": ["Our DFT code, r²SCAN single point with Bader charges (24 atoms, 6×6×6 k-mesh): 38 s on 16 vCPUs (Intel Xeon)."]}}